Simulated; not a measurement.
{"formula": "Au5Al3", "space_group": "Cm", "property": "relaxed structure and formation energy", "method": {"name": "r²SCAN", "program": "our DFT code", "known_error": "On alloys and other crystals with few anions or none in our tests, it missed measured formation enthalpies by 0.05 eV per atom and volumes by 1.5% on average. Its competing phases and elements may have used any of our builds. Put on one zero, their energies agreed within 0.13 meV per atom in nine of ten, but about one magnetic run in fifty ended in another state."}, "notes": ["The values with spin–orbit coupling rest on a further run, with no atom moved. All the others leave it out. In our tests on six compounds, our DFT code and VASP differed by 0.01 eV per atom on average in the coupling's effect on the formation energy.", "The hull is built from a list of measured and predicted phases of these elements, in the same method. Most of those were relaxed by a learned potential and then loosely by DFT, which in a few left the potential's cell as it was.", "In our tests the cohesive energies of 22 transition metals missed by 0.4 eV per atom on average, and a compound carries its elements' errors in proportion.", "The states at the Fermi level are averaged over about 0.1 eV.", "A label such as Au1 counts that element's sites, in the structure's order.", "The formation energy is relative to fcc Au and fcc Al."], "caution": "Some of these results are doubtful; see the notes after them.", "values": {"formation_energy_eV_per_atom": -0.3, "energy_above_hull_meV_per_atom": 54, "cohesive_energy_eV_per_atom": 3.79, "band_gap_eV": 0.0, "states_at_fermi_level_per_eV_per_atom": 0.21, "unenhanced_sommerfeld_coefficient_mJ_per_K2_per_mol_of_atoms": 0.5, "density_g_per_cm3": 12.56, "volume_Å3_per_atom": 17.61, "magnetic_order": "none", "formation_energy_with_spin_orbit_eV_per_atom": -0.32, "band_gap_with_spin_orbit_eV": 0.0, "states_at_fermi_level_with_spin_orbit_per_eV_per_atom": 0.22, "dimensions_of_bonding": 3, "is_polar": true, "nearest_neighbours_Å": {"Au–Al": 2.5}, "neighbours": {"Au1": "4 Al (1 at 2.50, 2 at 2.70 and 1 at 2.84 Å) and 5 Au (2 at 2.88, 1 at 2.99 and 2 at 3.05 Å)", "Au2": "3 Al (2 at 2.62 and 1 at 2.66 Å) and 7 Au at 2.88 to 3.04 Å", "Au3, Au4 and Au6": "5 Al at 2.55 to 2.79 Å and 5 Au at 2.80 to 3.27 Å", "Au5": "4 Al at 2.65 to 2.80 Å and 6 Au at 2.87 to 3.27 Å", "Al1": "7 Au at 2.50 to 2.80 Å and 2 Al at 3.02 Å", "Al2": "8 Au at 2.55 to 2.84 Å", "Al3": "7 Au at 2.60 to 2.73 Å", "Al4": "8 Au at 2.57 to 2.76 Å and 1 Al at 3.02 Å"}, "lowest_mixture_of_other_formulas": [{"formula": "Au7Al4", "space_group": "P2_1/m", "share_of_atoms": 0.963, "formation_energy_eV_per_atom": -0.349, "structure_is_from": "our own calculations"}, {"formula": "AuAl2", "space_group": "Fm-3m", "share_of_atoms": 0.037, "formation_energy_eV_per_atom": -0.483, "structure_is_from": "the Materials Project"}], "energy_above_that_mixture_meV_per_atom": 54}, "structure": {"cell": {"a": 6.661, "b": 12.664, "c": 7.048, "beta": 108.56}, "sites": [["Au", "2a", 0.0586, 0, 0.0205], ["Au", "2a", 0.5, 0, 0], ["Au", "4b", 0.1104, 0.1106, 0.39], ["Au", "4b", 0.1331, 0.3887, 0.6766], ["Au", "4b", 0.2279, 0.1767, 0.8193], ["Au", "4b", 0.5014, 0.1844, 0.2392], ["Al", "2a", -0.0159, 0, 0.6493], ["Al", "2a", 0.4353, 0, 0.3536], ["Al", "4b", 0.2855, 0.3506, 0.0583], ["Al", "4b", 0.3701, 0.2724, 0.5378]], "relaxed_in": "r²SCAN", "before_relaxation": {"source": "a calculated one from the Alexandria database", "space_group": "Cm", "cell": {"a": 6.268, "b": 12.96, "c": 7.623, "beta": 110.5}, "sites": [["Au", "2a", 0, 0, 0], ["Au", "2a", 0.4659, 0, 0.0003], ["Au", "4b", 0.0861, 0.1081, 0.3602], ["Au", "4b", 0.1893, 0.3917, 0.6607], ["Au", "4b", 0.2793, 0.1828, 0.7974], ["Au", "4b", 0.4972, 0.184, 0.2264], ["Al", "2a", 0.0782, 0, 0.6634], ["Al", "2a", 0.4532, 0, 0.3531], ["Al", "4b", 0.2551, 0.3401, 0.0205], ["Al", "4b", 0.3909, 0.2592, 0.5145]]}}, "notes_on_the_results": {"notes": ["DFT reaches this structure both by itself and after a learned potential has taken the relaxation's first steps. No distortion of lower symmetry was looked for, except any that an order of spins or orbitals brings, so the crystal may be unstable against one.", "The crystal's relaxation moved far from the starting structure.", "Another structure of this formula, one from Alexandria in space group P4/mmm, lies 7 meV per atom below the crystal. That structure has a formation energy of −0.306 eV per atom and 16.5 Å³ per atom, and is listed with 8 atoms in its primitive cell. On its own mesh of k-points, that structure's gap is zero in r²SCAN.", "No lower state came from starting with parallel spins.", "Its electrons could fill whole bands, but these overlap the next by at least 1.75 eV."]}, "run_times": {"relaxation_and_ground_state": ["The learned potential PET-MAD, first guess at the structure, which DFT may not use (16 atoms): 17 s on 4 vCPUs (AMD EPYC).", "Our DFT code, r²SCAN single point, 4 runs (16 atoms): from 25 s (108 k-points, light settings) to 43 s (36 k-points, spin-polarised) on 4 vCPUs (Intel Xeon), summing to 2.3 min.", "Our DFT code, r²SCAN single point, 5 runs (16 atoms): from 19 s (108 k-points, spin-polarised, light settings) to 57 s (120 k-points, spin-polarised, light settings) on 16 vCPUs (Intel Xeon), summing to 2.6 min.", "Our DFT code, r²SCAN relaxation, 6 runs (16 atoms): from 21 s (60 k-points, 5 steps) to 2.6 min (420 k-points, 14 steps) on 16 vCPUs (Intel Xeon), summing to 7.4 min.", "Our DFT code, r²SCAN single point with band energies (16 atoms, 192 k-points, bands at 222 k-points): 2.9 min on 16 vCPUs (Intel Xeon).", "Our DFT code, r²SCAN single point with density of states (16 atoms, 80 k-points, 640-point k-mesh for the density of states): 29 s on 16 vCPUs (Intel Xeon).", "Our DFT code, r²SCAN+SOC single point with density of states (16 atoms, 80 k-points, 640-point k-mesh for the density of states): 2.0 min on 16 vCPUs (Intel Xeon).", "Together these used 4.3 vCPU-hours."]}}